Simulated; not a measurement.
{"material": "CuAu(101) on CoSi₂(110) (fluorite structure)", "family": "metal films on silicides and a germanide", "design": {"metal": "CuAu(101)", "substrate": "CoSi2(110)"}, "interface": "CuAu(101) on CoSi₂(110) (fluorite structure)", "metal_structure": "L1₀", "model": "A clean film on a clean face, at 0 K. It is strained to a common cell with at least six of its atoms to a layer, and never to a smaller one or a multiple of that, even where the two lattices match, so it usually meets the face at many different sites. The work of adhesion is the work to part them, or twice the metal's surface energy if that is less. The contact angle follows from it by the Young–Dupré equation.", "method": "r²SCAN+rVV10 with PAW at 450 eV, in the DFT code. The learned potential PET-MAD searched for the face's reconstruction and the film's placing, and DFT relaxed the lowest that it found, with the ceramic's lower half held and the film's outer layers rigid. There is no dipole correction. Each material's crystal and surface energy, and an insulator's band edges, were calculated once beforehand, and aren't among this design's timed runs.", "check_against_measurements": {"summary": "No measurement of wetting was found for these crystals, so the values are unchecked. On insulating oxides and halides, the same method's changes were 0.73 J/m² off, against 0.84 for predicting none.", "properties": {}}, "warnings": ["The film is perfectly ordered, and none of its elements is let gather at a face. Its contact angle is only formal."], "work_of_adhesion_J_per_m2": 2.8, "work_to_part_J_per_m2": 2.8, "work_to_part_before_sides_relax_J_per_m2": 2.99, "work_to_part_by_PET_MAD_J_per_m2": 2.08, "given_back_as_sides_relax_J_per_m2": {"film": 0.16, "ceramic": 0.03}, "contact_angle_degrees": 7, "metal_surface_energy_J_per_m2": 1.41, "ceramic_surface_energy_mean_of_both_faces_J_per_m2": 2.19, "first_layer_above_highest_ceramic_atom_angstrom": 2.09, "first_layer_to_nearest_ceramic_atom": {"Au–Si": {"least_angstrom": 2.45, "mean_angstrom": 2.68, "film_atoms": 8, "film_atoms_near_the_least": 7, "near_means_within_angstrom": 0.35}, "Au–Co": {"least_angstrom": 2.53, "mean_angstrom": 2.92, "film_atoms": 8, "film_atoms_near_the_least": 5, "near_means_within_angstrom": 0.35}, "Cu–Si": {"least_angstrom": 2.33, "mean_angstrom": 2.46, "film_atoms": 8, "film_atoms_near_the_least": 8, "near_means_within_angstrom": 0.35}, "Cu–Co": {"least_angstrom": 2.44, "mean_angstrom": 2.71, "film_atoms": 8, "film_atoms_near_the_least": 6, "near_means_within_angstrom": 0.35}}, "in_the_top_angstrom_of_a_cell_of_the_bare_face": "1 Co and 2 Si", "area_angstrom2": 99.6, "film_principal_strains": [0.001, -0.0363], "angle_as_laid_between_film_shortest_in_plane_bond_and_face_shortest_repeat_degrees": 14.4, "k_mesh": [3, 3, 1], "crystals": ["CoSi₂ is indexed in Fm-3m, with a = 5.308 Å, as DFT relaxed it. It started from the Crystallography Open Database's entry 1008148, which PET-MAD relaxed first.", "CuAu is indexed in P4/mmm, with a = 2.845 Å, c = 3.533 Å, as DFT relaxed it. It started from the Crystallography Open Database's entry 9004223, which PET-MAD relaxed first."], "structure_relaxed_by_PET_MAD": {"cell_angstrom": [[-7.506, 5.308, 0.0], [-3.753, -10.615, 0.0], [0.0, 0.0, 27.498]], "elements": ["Si", "Si", "Si", "Si", "Si", "Si", "Si", "Si", "Si", "Si", "Co", "Co", "Co", "Co", "Co", "Si", "Si", "Si", "Si", "Si", "Si", "Si", "Si", "Si", "Si", "Co", "Co", "Co", "Co", "Co", "Si", "Si", "Si", "Si", "Si", "Si", "Si", "Si", "Si", "Si", "Co", "Co", "Co", "Co", "Co", "Si", "Si", "Si", "Si", "Si", "Si", "Si", "Si", "Si", "Si", "Co", "Co", "Co", "Co", "Co", "Si", "Si", "Si", "Si", "Si", "Si", "Si", "Si", "Si", "Si", "Co", "Co", "Co", "Co", "Co", "Cu", "Cu", "Cu", "Cu", "Cu", "Cu", "Cu", "Cu", "Au", "Au", "Au", "Au", "Au", "Au", "Au", "Au", "Cu", "Cu", "Cu", "Cu", "Cu", "Cu", "Cu", "Cu", "Au", "Au", "Au", "Au", "Au", "Au", "Au", "Au", "Cu", "Cu", "Cu", "Cu", "Cu", "Cu", "Cu", "Cu", "Au", "Au", "Au", "Au", "Au", "Au", "Au", "Au", "Cu", "Cu", "Cu", "Cu", "Cu", "Cu", "Cu", "Cu", "Au", "Au", "Au", "Au", "Au", "Au", "Au", "Au"], "positions_angstrom": [[-5.623, -1.313, 5.572], [-9.376, -6.621, 5.572], [-1.87, -1.313, 5.572], [-5.623, -6.621, 5.572], [-9.376, -1.313, 5.572], [-5.623, -3.987, 5.571], [-5.623, 1.321, 5.571], [-1.87, -3.987, 5.571], [-1.87, 1.321, 5.571], [-9.376, -3.987, 5.571], [-7.499, -5.304, 5.5], [-7.499, 0.004, 5.5], [-3.746, -5.304, 5.5], [-3.746, 0.004, 5.5], [-11.252, -5.304, 5.5], [-7.502, -3.991, 7.375], [-7.502, 1.316, 7.375], [-3.749, -3.991, 7.375], [-3.749, 1.316, 7.375], [-3.749, -9.299, 7.375], [-7.502, -1.312, 7.374], [-7.502, 3.996, 7.374], [-3.749, -1.312, 7.374], [-7.502, -6.62, 7.374], [-3.749, -6.62, 7.374], [-5.626, -2.652, 7.408], [-5.626, 2.656, 7.408], [-1.873, -2.652, 7.408], [-5.626, -7.959, 7.408], [-9.379, -2.652, 7.408], [-5.63, -1.327, 9.267], [-5.63, 3.981, 9.267], [-1.876, -1.327, 9.267], [-5.63, -6.635, 9.267], [-9.383, -1.327, 9.267], [-5.63, -3.981, 9.267], [-5.63, 1.327, 9.267], [-1.876, -3.981, 9.267], [-1.876, 1.327, 9.267], [-9.383, -3.981, 9.267], [-7.506, -5.308, 9.267], [-7.506, -0.0, 9.267], [-3.753, -5.308, 9.267], [-3.753, -0.0, 9.267], [0.0, 0.0, 9.267], [-7.503, -3.993, 11.166], [-7.511, 1.316, 11.155], [-3.771, -4.005, 11.178], [-3.738, 1.312, 11.158], [-3.734, -9.301, 11.131], [-7.496, -1.321, 11.148], [-7.502, 3.984, 11.161], [-3.732, -1.31, 11.173], [-7.52, -6.624, 11.135], [-3.765, -6.625, 11.154], [-5.625, -2.66, 11.182], [-5.626, 2.632, 11.14], [-1.884, -2.655, 11.186], [-5.628, -7.96, 11.17], [-9.384, -2.642, 11.125], [-5.585, -1.26, 12.936], [-9.36, -6.685, 12.958], [-1.826, -1.359, 13.066], [-5.713, -6.582, 12.938], [-9.394, -1.321, 12.934], [-5.662, -3.958, 13.062], [-5.612, 1.306, 12.964], [-1.916, -4.055, 12.936], [-1.786, 1.262, 12.912], [-9.399, -3.943, 12.941], [-7.572, -5.306, 13.05], [-7.51, -0.007, 12.997], [-3.79, -5.353, 13.053], [-3.705, 0.029, 13.048], [-11.187, -5.317, 13.036], [-9.964, -0.536, 15.145], [-17.147, -7.363, 15.122], [-11.097, -3.508, 14.799], [-14.246, 0.738, 15.239], [-11.956, -6.064, 15.229], [-15.041, -1.839, 14.759], [-12.799, -8.625, 15.135], [-16.157, -4.718, 15.19], [-12.46, -1.384, 15.302], [-16.016, 2.673, 15.022], [-13.656, -3.943, 15.286], [-16.818, -0.028, 15.316], [-14.507, -6.682, 15.255], [-17.683, -2.686, 15.077], [-15.431, -9.27, 15.265], [-18.667, -5.333, 15.524], [-11.918, -0.091, 17.562], [-19.007, -6.822, 17.566], [-12.867, -2.75, 17.55], [-16.122, 1.26, 17.504], [-13.8, -5.408, 17.546], [-17.1, -1.427, 17.536], [-14.719, -8.051, 17.531], [-17.976, -4.002, 17.581], [-10.303, -2.098, 17.404], [-13.532, 1.894, 17.5], [-11.206, -4.724, 17.435], [-14.511, -0.768, 17.434], [-12.146, -7.397, 17.474], [-15.424, -3.395, 17.467], [-13.082, -10.057, 17.534], [-16.385, -6.068, 17.492], [-9.443, -0.885, 19.782], [-16.48, -7.52, 19.782], [-10.381, -3.539, 19.782], [-13.665, 0.442, 19.782], [-11.32, -6.193, 19.782], [-14.604, -2.212, 19.782], [-12.258, -8.847, 19.782], [-15.542, -4.866, 19.782], [-12.023, -1.549, 19.782], [-15.307, 2.432, 19.782], [-12.962, -4.202, 19.782], [-16.246, -0.222, 19.782], [-13.9, -6.856, 19.782], [-17.184, -2.876, 19.782], [-14.838, -9.51, 19.782], [-18.122, -5.53, 19.782], [-11.104, -0.363, 21.998], [-18.141, -6.998, 21.998], [-12.042, -3.017, 21.998], [-15.326, 0.964, 21.998], [-12.981, -5.671, 21.998], [-16.265, -1.69, 21.998], [-13.919, -8.325, 21.998], [-17.203, -4.344, 21.998], [-9.462, -2.354, 21.998], [-12.746, 1.627, 21.998], [-10.4, -5.007, 21.998], [-13.684, -1.027, 21.998], [-11.339, -7.661, 21.998], [-14.623, -3.68, 21.998], [-12.277, -10.315, 21.998], [-15.561, -6.334, 21.998]]}, "structure_relaxed_by_DFT": {"cell_angstrom": [[-7.506, 5.308, 0.0], [-3.753, -10.615, 0.0], [0.0, 0.0, 27.498]], "elements": ["Si", "Si", "Si", "Si", "Si", "Si", "Si", "Si", "Si", "Si", "Co", "Co", "Co", "Co", "Co", "Si", "Si", "Si", "Si", "Si", "Si", "Si", "Si", "Si", "Si", "Co", "Co", "Co", "Co", "Co", "Si", "Si", "Si", "Si", "Si", "Si", "Si", "Si", "Si", "Si", "Co", "Co", "Co", "Co", "Co", "Si", "Si", "Si", "Si", "Si", "Si", "Si", "Si", "Si", "Si", "Co", "Co", "Co", "Co", "Co", "Si", "Si", "Si", "Si", "Si", "Si", "Si", "Si", "Si", "Si", "Co", "Co", "Co", "Co", "Co", "Cu", "Cu", "Cu", "Cu", "Cu", "Cu", "Cu", "Cu", "Au", "Au", "Au", "Au", "Au", "Au", "Au", "Au", "Cu", "Cu", "Cu", "Cu", "Cu", "Cu", "Cu", "Cu", "Au", "Au", "Au", "Au", "Au", "Au", "Au", "Au", "Cu", "Cu", "Cu", "Cu", "Cu", "Cu", "Cu", "Cu", "Au", "Au", "Au", "Au", "Au", "Au", "Au", "Au", "Cu", "Cu", "Cu", "Cu", "Cu", "Cu", "Cu", "Cu", "Au", "Au", "Au", "Au", "Au", "Au", "Au", "Au"], "positions_angstrom": [[-5.623, -1.313, 5.572], [-9.376, -6.621, 5.572], [-1.87, -1.313, 5.572], [-5.623, -6.621, 5.572], [-9.376, -1.313, 5.572], [-5.623, -3.987, 5.571], [-5.623, 1.321, 5.571], [-1.87, -3.987, 5.571], [-1.87, 1.321, 5.571], [-9.376, -3.987, 5.571], [-7.499, -5.304, 5.5], [-7.499, 0.004, 5.5], [-3.746, -5.304, 5.5], [-3.746, 0.004, 5.5], [-11.252, -5.304, 5.5], [-7.502, -3.991, 7.375], [-7.502, 1.316, 7.375], [-3.749, -3.991, 7.375], [-3.749, 1.316, 7.375], [-3.749, -9.299, 7.375], [-7.502, -1.312, 7.374], [-7.502, 3.996, 7.374], [-3.749, -1.312, 7.374], [-7.502, -6.62, 7.374], [-3.749, -6.62, 7.374], [-5.626, -2.652, 7.408], [-5.626, 2.656, 7.408], [-1.873, -2.652, 7.408], [-5.626, -7.959, 7.408], [-9.379, -2.652, 7.408], [-5.63, -1.327, 9.267], [-5.63, 3.981, 9.267], [-1.876, -1.327, 9.267], [-5.63, -6.635, 9.267], [-9.383, -1.327, 9.267], [-5.63, -3.981, 9.267], [-5.63, 1.327, 9.267], [-1.876, -3.981, 9.267], [-1.876, 1.327, 9.267], [-9.383, -3.981, 9.267], [-7.506, -5.308, 9.267], [-7.506, 0.0, 9.267], [-3.753, -5.308, 9.267], [-3.753, 0.0, 9.267], [0.0, 0.0, 9.267], [-7.493, -3.987, 11.153], [-7.505, 1.316, 11.139], [-3.765, -4.003, 11.171], [-3.73, 1.315, 11.142], [-3.734, -9.297, 11.118], [-7.494, -1.302, 11.144], [-7.498, 3.99, 11.145], [-3.733, -1.294, 11.167], [-7.508, -6.611, 11.131], [-3.759, -6.61, 11.145], [-5.618, -2.647, 11.187], [-5.614, 2.639, 11.155], [-1.878, -2.648, 11.189], [-5.62, -7.95, 11.18], [-9.379, -2.635, 11.137], [-5.587, -1.242, 12.943], [-9.347, -6.653, 12.95], [-1.826, -1.324, 13.048], [-5.695, -6.578, 12.949], [-9.387, -1.308, 12.925], [-5.644, -3.94, 13.073], [-5.599, 1.312, 12.966], [-1.908, -4.037, 12.942], [-1.781, 1.286, 12.927], [-9.391, -3.951, 12.936], [-7.55, -5.294, 13.047], [-7.509, 0.016, 13.015], [-3.781, -5.342, 13.05], [-3.693, 0.047, 13.037], [-11.182, -5.304, 13.019], [-9.905, -0.559, 15.138], [-17.112, -7.398, 15.098], [-11.075, -3.51, 14.802], [-14.206, 0.733, 15.23], [-11.94, -6.064, 15.208], [-15.005, -1.832, 14.777], [-12.751, -8.639, 15.131], [-16.118, -4.683, 15.192], [-12.407, -1.379, 15.299], [-15.982, 2.645, 14.972], [-13.632, -3.936, 15.302], [-16.811, -0.044, 15.33], [-14.492, -6.677, 15.247], [-17.687, -2.688, 15.013], [-15.365, -9.289, 15.295], [-18.617, -5.362, 15.543], [-11.946, -0.09, 17.56], [-19.043, -6.825, 17.568], [-12.884, -2.725, 17.553], [-16.133, 1.285, 17.49], [-13.827, -5.391, 17.54], [-17.132, -1.438, 17.52], [-14.745, -8.024, 17.546], [-17.998, -3.966, 17.569], [-10.315, -2.092, 17.366], [-13.538, 1.908, 17.485], [-11.216, -4.714, 17.412], [-14.547, -0.752, 17.394], [-12.175, -7.375, 17.449], [-15.437, -3.382, 17.455], [-13.097, -10.04, 17.51], [-16.415, -6.048, 17.462], [-9.423, -0.884, 19.749], [-16.46, -7.519, 19.749], [-10.361, -3.538, 19.749], [-13.645, 0.443, 19.749], [-11.299, -6.192, 19.749], [-14.583, -2.211, 19.749], [-12.238, -8.846, 19.749], [-15.522, -4.865, 19.749], [-12.003, -1.548, 19.749], [-15.287, 2.433, 19.749], [-12.941, -4.201, 19.749], [-16.225, -0.22, 19.749], [-13.88, -6.855, 19.749], [-17.164, -2.874, 19.749], [-14.818, -9.509, 19.749], [-18.102, -5.528, 19.749], [-11.084, -0.362, 21.965], [-18.121, -6.997, 21.965], [-12.022, -3.016, 21.965], [-15.306, 0.965, 21.965], [-12.96, -5.67, 21.965], [-16.244, -1.689, 21.965], [-13.899, -8.324, 21.965], [-17.183, -4.343, 21.965], [-9.442, -2.352, 21.965], [-12.726, 1.628, 21.965], [-10.38, -5.006, 21.965], [-13.664, -1.025, 21.965], [-11.318, -7.66, 21.965], [-14.602, -3.679, 21.965], [-12.257, -10.314, 21.965], [-15.541, -6.333, 21.965]]}, "run_times": ["search of a film's placings with PET-MAD (139 atoms): 124 s on 16 vCPUs (Intel Xeon).", "r²SCAN+rVV10 relaxation of a slab, 5 runs (64 to 139 atoms): 33 to 2,029 s each on 16 vCPUs (AMD EPYC, Intel Xeon)."]}